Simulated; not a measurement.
{"title": "The resistivity that dilute V adds to Ru", "method": "Plane-wave PAW DFT in our DFT code, at 570 eV with a Fermi–Dirac smearing of 0.1 eV. In a small cell of 72 sites, r²SCAN relaxed each defect from one or more shaken starts with no symmetry, and the lowest end was searched for lower electronic and magnetic states in each functional but LAK, which is run without spin, and only where r²SCAN finds no moment. A moment that gains under 0.01 eV is dropped. That form, and up to two within 0.2 eV of it, were then relaxed with their symmetry held in a large cell of 216 sites at the crystal's own lattice, which chose between them. The resistivity is that of a lone defect in the infinite metal, to all orders in the large cell's self-consistent potential (on 4×4×4 k-points), and is averaged over its equivalent sites and orientations. One at.% is one defect for each 100 of the crystal's atoms. PBEsol, RPBE and LAK take the same structure, scaled to their own volume of the crystal. It's the cold, dilute limit, with no phonons, clusters or Kondo effect, and with no spin–orbit coupling unless that is named.", "our tests": "In our r²SCAN tests on about ten symmetric defects in six good metals, a denser mesh or a smearing of 0.04 eV changed the resistivity by at most 2%, and a cell of half the size by at most 4% (or 5% for one very weak scatterer). On 28 impurities' places, about twice as many fresh starts of the same kinds found nothing lower by more than about 0.01 eV, but other kinds of start often did. The functionals' spread is no bound on the error. Where H, B, C, N, O, F, P, S, Cl or Ar stands for a host atom, it was also searched from farther off that site. That found a lower form or pair at about one site in five, as their records say. Other guests had that search only in a few roomy hosts. About 600 of the searched sites also had a wider search in VASP, which led to a still lower form or pair at about 4% of them, so some of the rest probably have one too.", "lab check": "This method passed its lab check on elemental metals. The main method differed from the measured residual resistivities of 67 solutes and vacancies, in 12 elemental metals, by 30% on average, where our limit for passing is 35%. The 6 vacancies were off by a factor of 1.6 on average (5 too high), and the 12 solutes in cobalt by a factor of 1.6 on average (11 too low). The worst was a magnetic solute, too low by a factor of 4.9 in r²SCAN, but within a quarter in three other functionals. The main method differed from 6 less certain values, among them Ru's only two, by a factor of 2.3 on average. We found no measurement for Rh, Ir or a compound.", "host": {"formula": "Ru", "structure": "hcp", "space group": "P6_3/mmc (194)", "a, b and c in r²SCAN, Å": [2.705, 2.705, 4.264]}, "defects": [{"defect": "V on the Ru site", "the added resistivity in the dilute limit, in µΩ·cm per at.%, as a mean over directions": {"r²SCAN": 2.22, "PBEsol": 2.13, "RPBE": 2.21, "LAK": 2.38}, "the methods' range, as % of their mean": 11, "that resistivity along each axis, in r²SCAN": {"a": 2.33, "c": 2.0}, "that resistivity from the small cell, in r²SCAN": {"relaxed": 2.2, "with the host's atoms left on their sites": 2.16}, "the relaxed defect, in r²SCAN": {"nearest atoms' distances from it, Å (and those of their sites in the perfect crystal)": ["6 Ru at 2.63 (2.64)", "6 Ru at 2.70 (2.70)"], "largest move of a host atom, Å": 0.02, "swelling of the crystal at a fixed number of sites, Å³, from the stress": -0.4, "Bader charge, e": 1.17}, "search": {"starts": 1}}], "series": ["The resistivity of V in place of an atom in conductors for wiring", "The resistivity of foreign atoms on the Ru site of Ru"], "structures, in r²SCAN": {"crystal": {"primitive vectors, Å": [[2.7045, 0.0, 0.0], [-1.3523, 2.3422, 0.0], [0.0, 0.0, 4.2635]], "atoms, Å": ["Ru 0 1.5615 1.0659", "Ru 1.3523 0.7807 3.1976"], "supercell, in primitive vectors": [[3, -3, 0], [-3, -6, 0], [0, 0, -4]]}, "V on the Ru site": {"place in the crystal, Å": [0.0, 1.561, 1.066], "nearest atoms, from there": ["V 0 0 0", "Ru 0 1.554 -2.125", "Ru 0 1.554 2.125", "Ru 1.346 -0.777 -2.125", "Ru 1.346 -0.777 2.125", "Ru -1.346 -0.777 -2.125", "Ru -1.346 -0.777 2.125", "Ru 2.7 0.008 0", "Ru 1.357 2.335 0", "Ru -1.357 2.335 0", "Ru 1.343 -2.342 0", "Ru -1.343 -2.342 0", "Ru -2.7 0.008 0", "Ru 2.701 1.559 -2.128", "Ru 2.701 1.559 2.128", "Ru 0 -3.119 -2.128", "Ru 0 -3.119 2.128", "Ru -2.701 1.559 -2.128", "Ru -2.701 1.559 2.128", "Ru 0 0 4.248", "Ru 0 0 -4.248"]}}, "run_times": ["r²SCAN relaxation of the perfect crystal in our DFT code (2 atoms): 9 s on 8 vCPUs (AMD EPYC).", "r²SCAN relaxations from several starts, without symmetry, in our DFT code (72 atoms): 660 s on 16 vCPUs (AMD EPYC).", "r²SCAN search for lower electronic states in our DFT code (72 atoms): 1,331 s on 16 vCPUs (AMD EPYC).", "PBEsol stresses of the perfect crystal, for its volume, in our DFT code (2 atoms): 14 s on 8 vCPUs (AMD EPYC).", "PBEsol search for lower electronic states in our DFT code (72 atoms): 193 s on 16 vCPUs (AMD EPYC).", "RPBE stresses of the perfect crystal, for its volume, in our DFT code (2 atoms): 15 s on 8 vCPUs (AMD EPYC).", "RPBE search for lower electronic states in our DFT code (72 atoms): 148 s on 16 vCPUs (AMD EPYC).", "r²SCAN relaxation in our DFT code (216 atoms): 233 s on 16 vCPUs (AMD EPYC).", "r²SCAN residual resistivity in our DFT code, 3 runs (72 to 216 atoms): 118 to 662 s each on 16 vCPUs (AMD EPYC).", "PBEsol residual resistivity in our DFT code, in which at least one calculation stopped for want of memory: 334 s on 16 vCPUs (AMD EPYC).", "PBEsol residual resistivity in our DFT code (216 atoms): 32 s on one H200.", "RPBE residual resistivity in our DFT code (216 atoms): 1,034 s on 16 vCPUs (Intel Xeon).", "LAK stresses of the perfect crystal, for its volume, in our DFT code (2 atoms): 19 s on 8 vCPUs (AMD EPYC).", "LAK residual resistivity in our DFT code, in which at least one calculation stopped for want of memory: 267 s on 16 vCPUs (AMD EPYC).", "LAK residual resistivity in our DFT code (216 atoms): 32 s on one H200.", "r²SCAN single point on the perfect supercell in our DFT code, 2 runs (72 to 216 atoms): 18 to 61 s each on 16 vCPUs (AMD EPYC).", "PBEsol single point on the perfect supercell in our DFT code (216 atoms): 57 s on 16 vCPUs (AMD EPYC).", "RPBE single point on the perfect supercell in our DFT code (216 atoms): 56 s on 16 vCPUs (AMD EPYC).", "r²SCAN stresses of the perfect crystal, for its volume, in our DFT code (2 atoms): 17 s on 8 vCPUs (AMD EPYC)."]}